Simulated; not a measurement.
{"formula": "Nb12AuSn3", "space_group": "Pmmm", "property": "Mössbauer parameters", "of": {"nucleus": "197Au"}, "method": {"name": "r²SCAN", "program": "dft", "known_error": "Those of linear gold(I) were 11 to 38% too small, and those of square-planar gold(III) up to 1.9 mm/s off, most of all where the measured one is near zero. These runs use the DFT code's usual PAW data, as the ground state did."}, "notes": ["The hyperfine field rests on the calculated magnetic order, leaves out its orbital and dipolar parts, which can be as large, and isn't given as a value. It has hardly been tested at this nucleus, and may be several times off.", "Spin–orbit coupling is left out, which can move the gradients at and beside Au and Sn. In our tests it moved some heavy elements' by next to nothing, and Bi's in Bi₂Se₃ by over half.", "The gradients are those of the magnetic state, whose order, uneven filling of the orbitals or slight distortion can give a site a gradient or an asymmetry that the structure's symmetry forbids.", "The line was fitted to shifts from −1.47 to +2.45 mm/s, so one outside that range may be further off."], "caution": "The crystal's structure or ground state is in some doubt; see the notes after the results.", "structure": {"cell": {"a": 5.264, "b": 5.293, "c": 10.573}, "sites": [["Nb", "2m", 0, 0.2554, 0], ["Nb", "2n", 0, 0.2445, 0.5], ["Nb", "2s", 0.5, 0, 0.1186], ["Nb", "2s", 0.5, 0, 0.3708], ["Nb", "4x", 0.2491, 0.5, 0.2469], ["Au", "1f", 0.5, 0.5, 0], ["Sn", "1h", 0.5, 0.5, 0.5], ["Sn", "2q", 0, 0, 0.2503]], "relaxed_in": "r²SCAN", "starting_structure": "a calculated one from the Alexandria database"}, "values": {"sites": {"Au": {"isomer_shift_mm_per_s": null, "quadrupole_splitting_mm_per_s": 0.54, "Vzz_1e21_V_per_m2": 5.09, "asymmetry": 0.14, "Vzz_axis": "along c", "contact_hyperfine_field_T": null}}}, "ground_state": {"method": "r²SCAN", "program": "dft", "energy_above_hull_meV_per_atom": 12, "magnetic_order": "ferromagnetic", "kind_of_order_is_decided_in_this_method": false}, "notes_on_the_results": {"notes": ["The parameters are for atoms at rest. Velocities are for the γ ray of 77.3 keV. The splitting has the sign of eQVzz, for the ground level's tabulated quadrupole moment Q of +547 mb (Stone, IAEA, INDC(NDS)-0833, 2021).", "At Au the isomer shift comes out as +4.98 mm/s.", "At Au the calculation gives a contact hyperfine field of −7.5 T, counted as positive along the crystal's net spin moment.", "By Löwdin's projections in the DFT code, Au's d orbitals hold 9.38 electrons, and dxy + dx²−y² − (dxz + dyz)/2 − dz² is 0.00, with z along the axis of Vzz. These counts move charge from anions to cations, so they compare only between sites with like neighbours, and to about 0.03 electron. A positive imbalance makes Vzz more positive, but uneven p orbitals, which aren't counted, often outweigh it.", "The isomer shift is against a source in Pt, from the density at the nucleus by a straight line that is fitted to the measured shifts of 12 sites. It misses those by nearly a fifth of their range, so the shift isn't given as a value.", "The remaining notes are on the crystal's structure and ground state.", "The magnetic order is undecided, since the lowest states are too close to rank with confidence. DFT often gives a metal weak moments that the real one lacks, so this one's may not be real."]}, "run_times": {"this_property": ["r²SCAN single point with electric field gradients (16 atoms, 648 k-points, spin-polarised): 2.7 min on 16 vCPUs (Intel Xeon).", "r²SCAN single point with electric field gradients on a coarser k-mesh as a check (16 atoms, 294 k-points, spin-polarised): 84 s on 16 vCPUs (Intel Xeon).", "r²SCAN single point (16 atoms, 294 k-points, spin-polarised): 46 s on 16 vCPUs (AMD EPYC).", "Together these used 78 vCPU-minutes."]}}